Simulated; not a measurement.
{"formula": "Cs2Ni2Mo3O12", "space_group": "P2_13", "property": "relaxed structure and formation energy", "method": {"name": "r²SCAN+U (U = 2.4 eV on Ni and 2.7 eV on Mo)", "program": "dft", "known_error": "On oxides and halides with a U in our tests, it missed measured formation enthalpies by 0.03 eV per atom and volumes by 1% on average. Its competing phases and elements may have used any of our builds. Put on one zero, their energies agreed within 0.13 meV per atom in nine of ten, but about one magnetic run in fifty ended in another state."}, "notes": ["A learned potential took the relaxation's first steps, and DFT finished it. No distortion of lower symmetry was looked for, except any that an order of spins or orbitals brings, so the crystal may be unstable against one.", "The hull is built from a list of measured and predicted phases of these elements, in the same method. Most of those were relaxed by a learned potential and then loosely by DFT, which in a few left the potential's cell as it was.", "The energies of the metals with a U, and of O₂, F₂ and Cl₂, each have a shift that is fitted to measured formation enthalpies.", "A label such as Cs1 counts that element's sites, in the structure's order.", "The formation energy is relative to bcc Cs, Ni's fitted energy, Mo's fitted energy and O₂'s fitted energy.", "Our list of phases has no other structure of this formula, so none was compared.", "In our tests on oxides of divalent Mn or Ni, the gap in r²SCAN with a U was mostly too narrow, by up to 1.8 eV.", "r²SCAN+U can choose the wrong magnetic order, or give one to a crystal that really has none."], "caution": "Some of these results are doubtful; see the notes after them.", "structure": {"cell": {"a": 10.776}, "sites": [["Cs", "4a", 0.0702, 0.0702, 0.0702], ["Cs", "4a", 0.2918, 0.2918, 0.2918], ["Ni", "4a", 0.5876, 0.5876, 0.5876], ["Ni", "4a", 0.8627, 0.8627, 0.8627], ["Mo", "12b", 0.0529, 0.7226, 0.1268], ["O", "12b", 0.0056, 0.5674, 0.1457], ["O", "12b", 0.0122, 0.9628, 0.7977], ["O", "12b", 0.0259, 0.8023, 0.2681], ["O", "12b", 0.08, 0.2102, 0.7351]], "relaxed_in": "r²SCAN+U (U = 2.4 eV on Ni and 2.7 eV on Mo)", "before_relaxation": {"source": "a calculated one from the Materials Project", "space_group": "P2_13", "cell": {"a": 10.935}, "sites": [["Cs", "4a", 0.0707, 0.0707, 0.0707], ["Cs", "4a", 0.291, 0.291, 0.291], ["Ni", "4a", 0.5874, 0.5874, 0.5874], ["Ni", "4a", 0.8624, 0.8624, 0.8624], ["Mo", "12b", 0.0528, 0.7234, 0.1262], ["O", "12b", 0.004, 0.5684, 0.146], ["O", "12b", 0.011, 0.9631, 0.7986], ["O", "12b", 0.0258, 0.8046, 0.2669], ["O", "12b", 0.0794, 0.2104, 0.735]]}}, "values": {"formation_energy_eV_per_atom": -1.929, "energy_above_hull_meV_per_atom": 0, "band_gap_eV": 4.09, "gap_is_direct": false, "least_direct_gap_eV": 4.1, "density_g_per_cm3": 4.58, "volume_Å3_per_atom": 16.46, "magnetic_order": "antiferromagnetic", "kind_of_order_is_decided_in_this_method": false, "net_moment_μB_per_formula_unit": 0.0, "dimensions_of_bonding": 3, "is_polar": false, "nearest_neighbours_Å": {"Mo–O": 1.76, "Ni–O": 2.05, "Cs–O": 3.12}, "neighbours": {"Cs1": "12 O (3 at 3.17, 6 at 3.22 and 3 at 3.62 Å) [3 more O at 3.92 Å]", "Cs2": "12 O at 3.12 to 3.68 Å [3 more O at 4.07 Å]", "Ni1 and Ni2": "6 O at 2.05 to 2.07 Å [NiO₆ octahedron, angles 86 to 95°]", "Mo": "4 O (1 at 1.76 and 3 at 1.77 Å) [MoO₄ tetrahedron]", "O1 and O4": "1 Mo at 1.76 to 1.77 Å, 1 Ni at 2.05 Å (Mo–O–Ni 130 to 152°) and 1 Cs at 3.12 to 3.17 Å", "O2 and O3": "1 Mo at 1.77 Å, 1 Ni at 2.06 to 2.07 Å (Mo–O–Ni 151 to 172°) and 3 Cs at 3.22 to 3.68 Å"}, "shortest_distances_of_other_pairs_Å": {"Ni–Mo": 3.46, "Cs–Mo": 3.8, "Cs–Ni": 3.87}, "lowest_mixture_of_other_formulas": [{"formula": "Cs2Mo2O7", "space_group": "P2_1/c", "share_of_atoms": 0.579, "formation_energy_eV_per_atom": -2.136}, {"formula": "NiMoO4", "space_group": "P2/c", "share_of_atoms": 0.316, "formation_energy_eV_per_atom": -1.743, "structure_is_from": "the Materials Project"}, {"formula": "NiO", "space_group": "Fm-3m", "share_of_atoms": 0.105, "formation_energy_eV_per_atom": -1.234, "structure_is_from": "the Materials Project"}], "energy_above_that_mixture_meV_per_atom": -12}, "notes_on_the_results": {"notes": ["Through its 6 O, each Ni shares corners with 6 Mo. Through its 4 O, Mo shares corners with 4 Ni. That count leaves out Cs.", "The relaxed crystal is itself among the listed phases, one from the Materials Project, and the Materials Project or the COD lists a sample in its space group.", "The magnetic order is undecided, since the lowest states are too close to rank with confidence.", "Occupations of the d shells' natural orbitals, out of 1 for each spin, with U = 2.7 eV on Mo and 2.4 eV on Ni: Ni1, majority 1.00 × 3, 0.99 × 2 and minority 0.99 × 3, 0.12 × 2; Ni2, majority 1.00 × 3, 0.99 × 2 and minority 0.99 × 3, 0.12 × 2; Mo, 0.41 × 2, 0.40 × 2, 0.39 in both spins.", "The band gap is indirect, from X to M. At their nearest, the two edges' k-points lie 0.29 Å⁻¹ apart. The least direct gap lies at X."]}, "run_times": {"relaxation_and_ground_state": ["The learned potential PET-OMat, first guess at the structure, which DFT may not use (76 atoms): 13 s on 4 vCPUs (AMD EPYC).", "r²SCAN+U single point, 28 runs (spin-polarised): from 24 s (76 atoms, 2×2×2 k-mesh, light settings) to 5.4 min (76 atoms, 32 k-points) on 16 vCPUs (Intel Xeon), summing to 41 min.", "r²SCAN+U single point (76 atoms, 2×2×2 k-mesh, light settings): 40 s on 4 vCPUs (Intel Xeon).", "r²SCAN+U relaxation (76 atoms, 3×3×3 k-mesh, spin-polarised, 6 steps): 86 s on 16 vCPUs (Intel Xeon).", "r²SCAN+U single point with band energies, 3 runs (76 atoms, 32 k-points, spin-polarised): from 5.0 min (bands at 10 k-points) to 8.8 min (bands at 56 k-points) on 16 vCPUs (Intel Xeon), summing to 20 min.", "Together these used 17 vCPU-hours."]}}